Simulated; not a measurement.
{"formula": "AgPS", "space_group": "Pnma", "property": "band gap under pressure", "method": {"name": "r²SCAN, from cells of slightly less and more volume with the shape and atoms relaxed, at 0 K", "program": "dft", "known_error": "In our tests of r²SCAN on nine mostly stiff crystals without moments, the gap's dE/d ln V was on average 1.0 eV from the measured one and its dE/dP 7 meV per GPa, though a soft crystal's error per GPa can be many times that."}, "notes": ["The remaining notes are on the crystal's structure and ground state.", "r²SCAN puts Cu's and Ag's filled d levels too high, so such a compound's gap is typically 0.6 to 1.1 eV too narrow, and can close."], "caution": "Some of these results are doubtful; see the notes after them.", "values": {"gap_slope_with_pressure_meV_per_GPa": -4.1, "gap_slope_with_log_volume_eV": 0.24, "least_direct_gap_slope_with_log_volume_eV": -1.66, "hydrostatic_bulk_modulus_GPa": 59.0}, "structure": {"cell": {"a": 11.992, "b": 3.541, "c": 5.878}, "sites": [["Ag", "4c", 0.1468, 0.25, 0.0913], ["P", "4c", 0.0013, 0.25, 0.3739], ["S", "4c", 0.3428, 0.25, 0.2666]], "relaxed_in": "r²SCAN", "starting_structure": "a calculated one from the Alexandria database"}, "ground_state": {"method": "r²SCAN", "program": "dft", "energy_above_hull_meV_per_atom": 35, "band_gap_eV": 0.36, "magnetic_order": "none"}, "notes_on_the_results": {"notes": ["With 1% less and more volume (steps of 0.01 in ln V), and the shape and atoms relaxed, the pressure changes by +0.61 and −0.57 GPa, which is a bulk modulus of 59.0 GPa. Each 1% of volume changes a by 0.22%, b by 0.48% and c by 0.29%.", "The r²SCAN gap changes by −2 meV when squeezed and by +3 meV when stretched, so dE/d ln V is 0.24 eV and dE/dP is −4.1 meV per GPa.", "The least direct gap changes by +17 meV when squeezed and by −16 meV when stretched, so its dE/d ln V is −1.66 eV and its dE/dP is 28.1 meV per GPa.", "A slope of under 1 eV in the volume is within the method's error, so even its sign is unsure."]}, "run_times": {"this_property": ["r²SCAN relaxation in a fixed cell, 8 runs (12 atoms, 160 k-points): from 5 s (1 step) to 16 s (6 steps) on 16 vCPUs (AMD EPYC), summing to 84 s.", "r²SCAN single point with band energies, 3 runs (12 atoms, 96 k-points, bands at 38 k-points): 15 to 17 s each on 4 vCPUs (AMD EPYC), summing to 48 s.", "Together these used 26 vCPU-minutes."]}}